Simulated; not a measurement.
{"formula": "LiInW2O8", "space_group": "C2/c", "property": "effective masses", "method": {"name": "r²SCAN without spin–orbit coupling or phonons, as the bare bands' conductivity masses, averaged over each edge's carriers at 300 K", "program": "The DFT code and BoltzTraP2 26.3.1", "known_error": "In our tests against HSE06 with spin–orbit coupling, r²SCAN's mean masses were 8% off for the electrons of 12 semiconductors and 13% off for the holes of nine, which were mostly too light."}, "notes": ["A carrier's mass is the harmonic mean over directions.", "The distance to the next band is the least at one k-point, among the states within 0.1 eV of the edge.", "Coordinates of k are in the reciprocal axes of the conventional cell.", "The remaining notes are on the crystal's structure and ground state.", "In a wide-gap oxide of Ti, V, Nb, Ta, Mo or W, the gap in r²SCAN is typically 0 to 15% below the measured edge of absorption, by our tests."], "structure": {"cell": {"a": 9.594, "b": 11.665, "c": 4.947, "beta": 90.96}, "sites": [["Li", "4e", 0, 0.1476, 0.25], ["In", "4e", 0, 0.6636, 0.25], ["W", "8f", 0.2421, 0.0899, 0.7474], ["O", "8f", 0.1288, 0.3175, 0.1038], ["O", "8f", 0.121, 0.1882, 0.5994], ["O", "8f", 0.1444, 0.4473, 0.5624], ["O", "8f", 0.1438, 0.0493, 0.0548]], "relaxed_in": "r²SCAN", "starting_structure": "a measured one from the Crystallography Open Database"}, "values": {"electron_mass_mₑ": 2.4, "electron_masses_by_direction_mₑ": {"at 2° from [101]": 1.7, "along b": 1.8, "at 28° from c": 11}, "electron_density_of_states_mass_mₑ": 4.1, "effective_density_of_conduction_states_at_300_K_per_cm3": 2.1e+20, "conduction_bottom_at": "zone-boundary point k = (0, 1, 0)", "distance_to_the_next_conduction_band_eV": 0.36, "hole_mass_mₑ": 2.9, "hole_masses_by_direction_mₑ": {"at 9° from the normal to the ab plane": 1.7, "along b": 4.6, "at 9° from a": 4.6}, "hole_density_of_states_mass_mₑ": 4.9, "effective_density_of_valence_states_at_300_K_per_cm3": 2.7e+20, "valence_top_at": "near k = (0.51, 0.01, −0.28)", "distance_to_the_next_valence_band_eV": 0.02}, "ground_state": {"method": "r²SCAN", "program": "dft", "energy_above_hull_meV_per_atom": 0, "magnetic_order": "none"}, "run_times": {"this_property": ["r²SCAN single point with band energies, 5 runs (24 atoms, 36 k-points): from 11 s (bands at 67 k-points) to 35 s (bands at 320 k-points) on 16 vCPUs (AMD EPYC), summing to 2.2 min.", "r²SCAN single point with band energies (24 atoms, 36 k-points, bands at 2 k-points): 12 s on 4 vCPUs (AMD EPYC).", "BoltzTraP2, band interpolation and Boltzmann transport (24 atoms, 9 bands, 573 irreducible k-points): 8 s on 4 vCPUs (AMD EPYC).", "Together these used 36 vCPU-minutes."]}}